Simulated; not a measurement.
{"formula": "Zn2SiSe4", "space_group": "I-42m", "property": "lattice thermal conductivity", "of": {"temperature_K": 600}, "method": {"name": "the phonons' Boltzmann equation with three-phonon, four-phonon and isotope scattering, and wave-like tunnelling between branches, on forces from r²SCAN", "program": "The DFT code, phono3py 4.13 and FourPhonon 1.3, with our own scripts for the force constants", "known_error": "In our test of r²SCAN near 300 K on 44 crystals that are bonded in three dimensions, it lay typically 13% above single crystals' measured values and 50% above polycrystals', and one in ten was off by a factor of 2."}, "notes": ["The crystal is taken as perfectly ordered, and any mixing of its elements on one kind of site, as in a solid solution, would usually lower the conductivity, and greatly if their masses differ widely.", "The conductivity is a mean over directions, for the perfect lattice as it is at 0 K, whether or not that survives to this temperature.", "The force constants were fitted to the forces in 148 randomly displaced supercells, with Born charges found by perturbation theory with r²SCAN.", "The strongest bonds set the cubic forces' share, which says little of a loosely held atom.", "The carriers' medians are weighted by the heat that each mode carries, and that of the free path needn't be the product of the other two. These medians follow whichever modes still carry the heat, so more scattering can raise them.", "Branches are counted from the lowest at each wavevector.", "The phonons' mesh has 1,694 wavevectors, and a listed mode's share of the heat is that of all its equivalent wavevectors together. The modes nearest Γ also stand for the longer waves that the mesh misses, so their shares, and those of the lowest frequencies, depend on the mesh. The four-phonon rates are sampled at random, so the lifetime and share of a mode that is scattered mostly that way can be far off.", "Tunnelling between branches is in the conductivity, and is left out of the shares of the heat and of the medians.", "Wavevectors q are in the reciprocal axes of the conventional cell.", "The remaining notes are on the crystal's structure and ground state.", "The gap in r²SCAN is typically 20 to 30% too narrow, by our tests."], "values": {"conductivity_W_per_m_K": 3.5, "conductivity_by_axis_W_per_m_K": {"a": 3.0, "b": 3.0, "c": 4.5}, "isotopically_pure_conductivity_W_per_m_K": 3.5, "conductivity_in_100_nm_grains_W_per_m_K": 2.2, "conductivity_by_axis_within_one_100_nm_grain_W_per_m_K": {"a": 1.9, "b": 1.9, "c": 3.0}, "frequency_below_which_heat_is_carried_in_100_nm_grains_cm-1": {"50%": 48, "90%": 86}, "percent_of_heat_by_the_lowest_three_branches_in_100_nm_grains": 85, "lattice_thermal_diffusivity_mm2_per_s": 2.1, "isochoric_heat_capacity_MJ_per_m3_K": 1.69, "heat_carriers": {"median_free_path_nm": 43, "median_speed_km_per_s": 2.2, "median_lifetime_ps": 18, "percent_of_heat_capacity_that_carries_half_the_heat": 1.0}, "frequency_below_which_heat_is_carried_cm-1": {"50%": 40, "90%": 71}, "percent_of_heat_by_frequency_cm-1": {"0 to 20": 20, "20 to 30": 13, "30 to 40": 17, "40 to 50": 19, "50 to 60": 15, "60 to 70": 6, "70 to 80": 3, "80 to 90": 2, "90 to 100": 2, "over 100": 4}, "percent_of_heat_by_branch": {"1": 39, "2": 27, "3": 25, "4": 1, "5": 1, "6": 2, "7 to 21": 5}, "modes_that_carry_the_most_heat": [{"branch": 1, "at": "q = (1/11, 0, 0)", "equivalent_wavevectors": 4, "frequency_cm-1": 11, "speed_km_per_s": 2.2, "lifetime_ps": 210, "percent_of_heat": 3.3}, {"branch": 3, "at": "q = (1/11, 0, 1/7)", "equivalent_wavevectors": 8, "frequency_cm-1": 30, "speed_km_per_s": 4.1, "lifetime_ps": 35, "percent_of_heat": 3.2}, {"branch": 3, "at": "q = (1/11, 0, 0)", "equivalent_wavevectors": 4, "frequency_cm-1": 20, "speed_km_per_s": 3.7, "lifetime_ps": 61, "percent_of_heat": 2.8}, {"branch": 1, "at": "q = (1/11, 0, 1/7)", "equivalent_wavevectors": 8, "frequency_cm-1": 12, "speed_km_per_s": 1.8, "lifetime_ps": 140, "percent_of_heat": 2.5}, {"branch": 3, "at": "q = (0, 0, 1/7)", "equivalent_wavevectors": 2, "frequency_cm-1": 17, "speed_km_per_s": 3.7, "lifetime_ps": 120, "percent_of_heat": 2.4}, {"branch": 1, "at": "q = (1/11, 1/11, 1/7)", "equivalent_wavevectors": 8, "frequency_cm-1": 17, "speed_km_per_s": 2.3, "lifetime_ps": 82, "percent_of_heat": 2.1}, {"branch": 2, "at": "q = (1/11, 0, 1/7)", "equivalent_wavevectors": 8, "frequency_cm-1": 19, "speed_km_per_s": 2.7, "lifetime_ps": 44, "percent_of_heat": 1.8}, {"branch": 2, "at": "q = (1/11, 0, 0)", "equivalent_wavevectors": 4, "frequency_cm-1": 15, "speed_km_per_s": 2.7, "lifetime_ps": 68, "percent_of_heat": 1.7}], "heat_capacity_weighted_anharmonic_linewidth_percent_of_frequency": 2.5, "cubic_forces_at_classical_thermal_displacements_percent_of_harmonic": 24, "four_phonon_percent_of_heat_carrying_phonons_scattering": 17, "tunnelling_percent_of_conductivity": 3}, "structure": {"cell": {"a": 5.719, "c": 10.269}, "sites": [["Zn", "4d", 0, 0.5, 0.25], ["Si", "2a", 0, 0, 0], ["Se", "8i", 0.2429, 0.2429, 0.1135]], "relaxed_in": "r²SCAN", "starting_structure": "a calculated one, made by putting other elements into a structure from the Materials Project or the Crystallography Open Database and relaxing it with the learned potential PET-OMat"}, "ground_state": {"method": "r²SCAN", "program": "dft", "energy_above_hull_meV_per_atom": 12, "magnetic_order": "none"}, "notes_on_the_results": {"notes": ["The conductivity would be 21% higher without four-phonon scattering, and 1% lower in the relaxation-time approximation.", "Our own correction for the longest sound waves, which phono3py's mesh samples poorly, gives 10% of the conductivity.", "The grains' walls are taken to scatter every phonon. The conductivity in grains includes 0.12 W/(m K) of tunnelling, which was calculated again with the walls' scattering added to the modes' widths. The values by axis within one grain include tunnelling.", "Tunnelling isn't calculated again for the mean values without four-phonon scattering and with one isotope of each element, but is held at 0.12 W/(m K).", "By the fitted force constants, the lowest optical mode at Γ is 76 cm⁻¹, with 70% of its kinetic energy on Se and 29% on Zn; and the lowest mode of the waves that double the cell, at q = (1/2, 0, 1/2), is 49 cm⁻¹, with 61% of its kinetic energy on Se and 33% on Zn. A mode can be low because its atoms are heavy, so these shares needn't show which atom is held most loosely.", "A separate calculation of its harmonic spectrum, by frozen waves, found no imaginary mode at its own wavevectors."]}, "run_times": {"this_property": ["Drawing of randomly displaced supercells: 1 s on 4 vCPUs (AMD EPYC).", "r²SCAN single point, 128 runs: from 14 s (21 atoms, 12 k-points) to 36 s (35 atoms, 2×2×2 k-mesh) on 4 vCPUs (AMD EPYC), summing to 55 min.", "r²SCAN single point, 24 runs: from 9 s (35 atoms, 12 k-points) to 16 s (35 atoms, 16 k-points) on 16 vCPUs (AMD EPYC), summing to 4.8 min.", "r²SCAN DFPT permittivity and Born charges with their ground state (7 atoms, 5×5×5 k-mesh, further k-points of its own for the field's response): 10 s on 16 vCPUs (AMD EPYC).", "phono3py and FourPhonon, phonon Boltzmann transport with three-phonon scattering and randomly sampled four-phonon processes, after a fit of force constants to given forces (7 atoms, 1,694 three-phonon q-points): 3.9 min on 16 vCPUs (AMD EPYC).", "Together these used 6.0 vCPU-hours."]}}